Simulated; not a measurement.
{"formula": "Tb5Br8", "space_group": "C2/m", "property": "electric field gradients and quadrupole couplings", "method": {"name": "r²SCAN+rVV10", "program": "our DFT code", "known_error": "In our tests on 74 crystals, none a known magnet or with a U, 83 quadrupole couplings lay typically 10% from the measured ones, but small ones can be far off, and in four salts with nearly degenerate d orbitals Fe's Mössbauer splittings were mostly 1.6 to 3 times too large."}, "notes": ["The gradients are for atoms at rest. Vzz is the tensor's principal value of largest size. A coupling is the size of eQVzz/h, for the isotope's tabulated quadrupole moment Q (Stone, IAEA, INDC(NDS)-0833, 2021). A site's number counts its element's sites in the structure's order.", "In our tests on five metals of lanthanides with 4f in the core, each relaxed in both codes, our DFT code's and VASP's gradients at atoms other than the lanthanide and Pt differed by up to a quarter, and small ones and their asymmetries by more.", "Any hyperfine field from the 4f moments of Tb is left out.", "The remaining notes are on the crystal's structure and ground state.", "Tb is calculated as trivalent, with its 4f electrons held in the core, so their moment and levels are left out. Its PAW file is pslibrary's, regenerated with an added f projector that was set by agreement with VASP.", "Without a U, r²SCAN+rVV10 can turn an insulating oxide or halide with moments into a metal.", "r²SCAN+rVV10 can give a metal moments that are too large, or that the real one lacks, and can choose the wrong order."], "caution": "Some of these results are doubtful; see the notes after them.", "values": {"sites": {"Tb1": {"Vzz_1e21_V_per_m2": null}, "Tb2": {"Vzz_1e21_V_per_m2": null}, "Tb3": {"Vzz_1e21_V_per_m2": null}, "Br1": {"Vzz_1e21_V_per_m2": 11.5, "asymmetry": 0.89, "Vzz_axis": "along c (towards a neighbouring Tb)", "isotope": "79Br", "quadrupole_coupling_size_MHz": 86.1, "highest_NQR_line_MHz": 48.4}, "Br2": {"Vzz_1e21_V_per_m2": 4.84, "asymmetry": 0.91, "isotope": "79Br", "quadrupole_coupling_size_MHz": 36.1, "highest_NQR_line_MHz": 20.4}, "Br3": {"Vzz_1e21_V_per_m2": 5.17, "asymmetry": 0.83, "isotope": "79Br", "quadrupole_coupling_size_MHz": 38.6, "highest_NQR_line_MHz": 21.4}, "Br4": {"Vzz_1e21_V_per_m2": 11.2, "asymmetry": 0.97, "isotope": "79Br", "quadrupole_coupling_size_MHz": 83.4, "highest_NQR_line_MHz": 47.7}}}, "structure": {"cell": {"a": 19.773, "b": 3.87, "c": 13.875, "beta": 132.05}, "sites": [["Tb", "2a", 0, 0, 0], ["Tb", "4i", 0.149, 0, 0.662], ["Tb", "4i", 0.4835, 0, 0.6248], ["Br", "4i", 0.0381, 0, 0.2356], ["Br", "4i", 0.2901, 0, 0.4214], ["Br", "4i", 0.3251, 0, 0.1599], ["Br", "4i", 0.3613, 0, 0.8978]], "relaxed_in": "r²SCAN+rVV10", "starting_structure": "a calculated one from the Materials Project"}, "ground_state": {"method": "r²SCAN+rVV10", "program": "our DFT code", "energy_above_hull_meV_per_atom": 61, "magnetic_order_without_4f_moments": "ferrimagnetic", "kind_of_order_is_decided_in_this_method": false}, "notes_on_the_results": {"notes": ["In 10²¹ V/m², Vzz comes out as −5.13 (asymmetry 0.55) at Tb1, +5.58 (asymmetry 0.06) at Tb2 and −1.97 (asymmetry 0.24) at Tb3. That isn't given as a value, since the 4f electrons are frozen as a round shell, which leaves out their own gradient.", "By Löwdin's projections, Br1's p orbital along the axis of Vzz holds 1.72 electrons, and the two across it 1.84 each on average; Br3's p orbital along the axis of Vzz holds 1.75 electrons, and the two across it 1.78 each on average; Br4's p orbital along the axis of Vzz holds 1.73 electrons, and the two across it 1.82 each on average. These counts move charge from anions to cations, so they compare only between sites with like neighbours, and to about 0.03 electron. In our tests an imbalance of under 0.2 electron followed the gradient poorly.", "The gradients are those of the magnetic state, whose order, uneven filling of the orbitals or slight distortion can give a site a gradient or an asymmetry that the structure's symmetry forbids. Where it makes a site's atoms differ, the largest is given. Vzz runs from +4.65 to +4.84 at Br2, from +4.84 to +5.17 at Br3, from −5.13 to −4.94 at Tb1 and from +5.40 to +5.58 at Tb2. An NQR line leaves out the hyperfine field of that order, which would split it.", "Where the asymmetry is near 1, Vzz's sign and axis say little.", "The remaining notes are on the crystal's structure and ground state.", "The magnetic order is undecided, since the lowest states are too close to rank with confidence.", "In its magnetic order, a distortion shifts atoms by up to 0.01 Å, which is averaged out in the structure that is given."]}, "run_times": {"this_property": ["Our DFT code, r²SCAN+rVV10 single point with electric field gradients (26 atoms, 150 k-points, spin-polarised): 3.4 min on 32 vCPUs (AMD EPYC).", "Our DFT code, r²SCAN+rVV10 single point with electric field gradients (26 atoms, 90 k-points, spin-polarised): 3.3 min on 16 vCPUs (AMD EPYC).", "Our DFT code, r²SCAN+rVV10 single point (26 atoms, 160 k-points, spin-polarised): 4.2 min on 16 vCPUs (AMD EPYC).", "Together these used 3.8 vCPU-hours."]}}